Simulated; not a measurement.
{"formula": "C10H9ClN4OS", "space_group": "P-1", "property": "Bader charges", "method": {"name": "r²SCAN+rVV10, with Bader's analysis of the density", "program": "our DFT code", "known_error": "In our tests on over 100 crystals, our DFT code's and VASP's mean charges of an element differed by 0.01 e in the median, and by about 0.3 e at most, in perchlorates, where our DFT code's match a calculation with all the electrons."}, "notes": ["Sites are numbered by element in the order of the structure's list, and are given only where an element's atoms differ by 0.05 e or more.", "A Bader charge is not an oxidation state: in a salt it's usually smaller, and in an alloy it also counts how the atoms share the space.", "Our own script averages the atoms' charges, and gives any maximum of the density on a bond between two like atoms of a non-metal or metalloid to those atoms.", "The remaining notes are on the crystal's structure and ground state.", "In a crystal of molecules, the gap in r²SCAN+rVV10 was typically 35 to 45% narrower than by G₀W₀ in our tests."], "values": {"mean_charges_e": {"C": 0.27, "H": 0.21, "O": -1.24, "N": -0.79, "S": 0.07, "Cl": -0.27}, "charges_of_unlike_sites_e": {"C1": 0.0, "C2": 0.03, "C3": -0.01, "C4": 1.41, "C5": -0.03, "C6": 0.66, "C7": 0.01, "C8": -0.02, "C9": 0.0, "C10": 0.66, "H1": 0.46, "H2": 0.08, "H3": 0.08, "H4": 0.05, "H5": 0.45, "H6": 0.05, "H7": 0.09, "H8": 0.54, "H9": 0.07, "N1": -0.69, "N2": -0.93, "N3": -0.7, "N4": -0.83}, "mean_basin_volumes_Å3": {"C": 9.2, "H": 5.1, "O": 17.4, "N": 12.8, "S": 31.6, "Cl": 29.2}}, "structure": {"cell": {"a": 6.751, "b": 7.017, "c": 11.895, "alpha": 83.33, "beta": 85.84, "gamma": 74.82}, "sites": [["C", "2i", 0.0138, 0.2019, 0.1065], ["C", "2i", 0.042, 0.3145, 0.7831], ["C", "2i", 0.0504, 0.8567, 0.1768], ["C", "2i", 0.0655, 0.2718, 0.5735], ["C", "2i", 0.0727, 0.9537, 0.8539], ["C", "2i", 0.1649, 0.2918, 0.6737], ["C", "2i", 0.2265, 0.1659, 0.0982], ["C", "2i", 0.2628, 0.8255, 0.168], ["C", "2i", 0.3522, 0.9792, 0.1289], ["C", "2i", 0.3962, 0.2508, 0.4721], ["H", "2i", 0.0295, 0.8036, 0.6021], ["H", "2i", 0.0814, 0.5493, 0.228], ["H", "2i", 0.0825, 0.6519, 0.9184], ["H", "2i", 0.1434, 0.3341, 0.8459], ["H", "2i", 0.2048, 0.1534, 0.3269], ["H", "2i", 0.2387, 0.9251, 0.8479], ["H", "2i", 0.3611, 0.68, 0.1928], ["H", "2i", 0.3867, 0.719, 0.4253], ["H", "2i", 0.5175, 0.9532, 0.1224], ["O", "2i", 0.1169, 0.7252, 0.4314], ["N", "2i", 0.1009, 0.2427, 0.3771], ["N", "2i", 0.1926, 0.2492, 0.4764], ["N", "2i", 0.3561, 0.2968, 0.6709], ["N", "2i", 0.4632, 0.2779, 0.5726], ["S", "2i", 0.453, 0.7778, 0.6449], ["Cl", "2i", 0.3388, 0.3589, 0.0495]], "relaxed_in": "r²SCAN+rVV10", "starting_structure": "a measured one from the Crystallography Open Database"}, "ground_state": {"method": "r²SCAN+rVV10", "program": "our DFT code", "energy_above_hull_meV_per_atom": 299, "magnetic_order": "none"}, "notes_on_the_results": {"notes": ["The remaining notes are on the crystal's structure and ground state.", "Its volume ends 6% smaller than in the measured structure from which it began. The calculation leaves out thermal and zero-point expansion."]}, "run_times": {"this_property": ["Our DFT code, r²SCAN+rVV10 single point with Bader charges (52 atoms, 90 k-points): 37 s on 16 vCPUs (AMD EPYC)."]}}